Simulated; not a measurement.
{"material": "amorphous Ge₂₉Sb₂₈S₄₃", "family": "infrared chalcogenide glasses", "design": {"base": "S", "second": "Ge", "second_percent": 29, "third": "Sb", "third_percent": 28, "fourth": null, "fourth_percent": 0}, "nominal_atomic_percent": {"Ge": 29.0, "S": 43.0, "Sb": 28.0}, "method": "A learned potential (a NEP) cooled 6 melts of about 100 atoms (starting temperature 1200 K) at 0.7 K/ps, under 0.3 GPa, and another, PET-MAD, annealed them. r²SCAN+rVV10 then relaxed each glass's atoms and volume at 0 K. The melts were cooled under a load, which was chosen to bring six trial glasses near their measured densities. So fast a quench leaves more disorder than a real glass has, and the composition may really crystallise or unmix. The cells were relaxed in r²SCAN+rVV10 at one k-point, without spin, first by VASP and then more tightly by our DFT code, which moved a cell's atoms by up to 0.67 Å. The density, the neighbours, the spectrum and HSE06's levels are our DFT code's, of the cells as it left them. The moduli, the formation energy and any dielectric constant are VASP's, of the cells as VASP had left them. A cell counts as relaxed if no force is over 0.15 eV/Å. A learned potential proposes how the ions follow a strain or a field, and directions in which it slides are pinned. That can leave one cell's modulus a fifth too high. The moduli are Voigt's averages, an upper bound. Neighbours are counted within 0.4 Å of the sum of their covalent radii but not across four-membered rings, and their means are over the atoms. The mean bond length averages each kind of bond's median. The formation energy is from the elements' crystals and molecules, whose runs had their own cutoff and k-meshes, with no correction. The electrons' responses are plain r²SCAN's. The spectrum is our DFT code's, of independent electrons on a 2×2×2 mesh, with the empty bands raised by HSE06's shift. Tauc's line is fitted where α is 100,000 to 400,000 per cm. The index is at 1550 nm, from that spectrum alone. The index leaves out the defects' absorption, below the Tauc gap or under 0.25 eV in r²SCAN. From that cut up to the foot of the range of Tauc's fit, or to 0.2 eV above the cut if that is higher, ε₂ is capped by a curve of Tauc's form, (1 − cut/E)², which is scaled to meet the spectrum there, so that ε₂ falls to zero with no step. That shape is a choice. The index's standard error holds the cut and the cap still. A nearly gapless cell's index can be a fifth from the others'. In plain r²SCAN the mean gap of the cells is 0.62 eV at Γ, but 0.42 eV on the spectrum's mesh, so a gap at Γ can overstate a cell's band gap.", "check_against_measurements": {"summary": "Against measurements on chalcogenide films and glasses, this method's mean error, and its root-mean-square error in a change, were: density 3% low and 4% (32 cases, and 1 with no value); Young's modulus 14% low and 20% (32 cases); index 7% high and 11% (18 cases); dielectric constant κ 4% high and 24% (8 cases, and 2 with no value); Tauc gap 22% low and 29% (27 cases). Over amorphous materials of all sorts, they were 1% high and 2% for 50 bond lengths, and 1% high and 13% for 53 coordination numbers. Between like materials the Tauc gap did no better than predicting no change. There were too few cases to judge dielectric constant κ. No formation energy or thermal conductivity was compared. The check didn't have the cap on the spectrum, or our DFT code's relaxation, spectra and levels, so the errors with those are untested.", "properties": {"density": {"bar": "met", "least_change_taken_as_resolved": "10%"}, "Young's modulus": {"bar": "missed, with an error in a change of 20%, against a bar of 13% and 44% for predicting no change", "least_change_taken_as_resolved": "22%"}, "refractive index": {"bar": "missed, with an error in a change of 11%, against a bar of 3.5% and 22% for predicting no change", "least_change_taken_as_resolved": "13%"}, "mean bond length": {"bar": "missed, with an error in a change of 2.7% among films, against a bar of 2% and 22% for predicting no change", "least_change_taken_as_resolved": "4%"}, "mean coordination number": {"bar": "missed, with an error in a change of 13% (15% among films), against a bar of 10% and 69% for predicting no change", "least_change_taken_as_resolved": "17%"}}, "failed": {"Tauc gap, between like materials": "an error in a change of 29%, against a bar of 9% and 24% for predicting no change"}}, "density_g_per_cm3": {"mean": 4.333, "standard_error": 0.025, "cells": 6}, "youngs_modulus_gpa": null, "refractive_index": {"mean": 3.637, "standard_error": 0.058, "cells": 6}, "static_dielectric_constant": {"mean": 22.23, "standard_error": 1.788, "cells": 2}, "tauc_gap_ev": {"mean": 0.731, "standard_error": 0.048, "cells": 6}, "mean_coordination": {"mean": 2.903, "standard_error": 0.013, "cells": 6}, "mean_bond_length_angstrom": {"mean": 2.485, "standard_error": 0.004, "cells": 6}, "formation_energy_ev_per_atom": {"mean": -0.116, "standard_error": 0.003, "cells": 6}, "reuss_lower_bound_on_youngs_modulus_gpa": null, "neighbours": {"Ge": {"Ge": {"number": 0.632, "median_distance_angstrom": 2.515}, "S": {"number": 2.368, "median_distance_angstrom": 2.278}, "Sb": {"number": 0.718, "median_distance_angstrom": 2.707}}, "S": {"Ge": {"number": 1.597, "median_distance_angstrom": 2.278}, "Sb": {"number": 0.57, "median_distance_angstrom": 2.486}}, "Sb": {"Ge": {"number": 0.744, "median_distance_angstrom": 2.707}, "S": {"number": 0.875, "median_distance_angstrom": 2.486}, "Sb": {"number": 1.571, "median_distance_angstrom": 2.909}}}, "spectrum": {"note": "Near and below the gap it includes the defect states that so fast a quench leaves. There one cell's transition can dominate, and so coarse a mesh can exaggerate it.", "photon_energy_ev": [0.2, 0.7, 1.2, 1.7, 2.2, 2.7, 3.2, 3.7], "epsilon_2": [0.0, 1.674, 4.681, 6.726, 8.623, 9.85, 11.092, 11.213]}, "each_cells_hse06_gap_between_levels_at_gamma_ev": [0.463, 0.977, 1.226, 0.726, 0.908, 0.839], "hse06_shift_of_the_spectrum_ev": 0.311, "each_cells_refractive_index": [3.853, 3.665, 3.47, 3.706, 3.621, 3.494], "notes_on_the_results": {"why_null": "Values of youngs_modulus_gpa and reuss_lower_bound_on_youngs_modulus_gpa that aren't known to be sound are left out.", "remarks": ["Cell 1 gave no response to a field. As VASP had left it, its gap in r²SCAN is under 0.25 eV, which is too narrow for a finite field.", "Cell 2 gave no response to a field. As VASP had left it, its ε∞ was very uneven or far too large, as a level in the gap can make it, and is left out.", "HSE06's highest filled and lowest empty levels at Γ may be a defect's.", "HSE06's shift is how much further apart it puts the six levels on each side of the gap, on average, than r²SCAN does.", "Tauc's line is fitted to the cells' mean r²SCAN spectrum of independent electrons, raised by HSE06's shift, where α is 100,000 to 400,000 cm⁻¹.", "The cells that have a spectrum have a mean density of 4.333 g/cm³.", "These cells' mean spectrum absorbs at the index's wavelength (α is about 20,000 cm⁻¹, before any cap), so that figure is the real part.", "The index depends on the place and the shape of its cut. With a linear ramp from 0.2 eV below the cut to 0.2 eV above it, in place of the cap, it would be 3.775."]}, "run_times": ["melt and quench on a learned NEP in LAMMPS, and an anneal on PET-MAD-S 1.6, 6 runs (100 atoms): 987 to 1,430 s each on 4 vCPUs (AMD EPYC).", "r²SCAN+rVV10 relaxation in our DFT code, 6 runs (100 atoms): 41 to 169 s each on 8 vCPUs (AMD EPYC).", "r²SCAN optical spectrum and HSE06 levels in our DFT code, 6 runs (100 atoms): 74 to 269 s each on 16 vCPUs (AMD EPYC, Intel Xeon)."]}